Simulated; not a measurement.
{"formula": "Mn2VSbO6", "space_group": "P2_1/c", "property": "surface energy and band edges", "of": {"face": "(0 1 0)", "termination": "half a plane of O, with half a plane of O at 0.61 Å and MnO at 1.37 Å beneath it as cut"}, "method": {"name": "r²SCAN+U (U = 1.7 eV on Mn and 1 eV on V) on a slab", "program": "dft"}, "notes": ["The cut isn't flat, but goes round some atoms.", "In the slab's middle, the orbitals that have a U started from the crystal's own filling. Near its faces they went on from a thinner slab's, which had started from that too. The free atoms were slightly shaken. The outer ions' other fillings weren't searched, and one may lie lower.", "The slab is bare and stoichiometric. A learned potential (PET-OMat) chose its cut and starting positions, from which r²SCAN+U relaxed it, with its middle held.", "The values leave out spin–orbit coupling.", "The remaining notes are on the crystal's structure and ground state.", "In our tests on oxides, the gap in r²SCAN with a U missed measured ones by 0.5 eV on average, and was about as often too wide as too narrow.", "r²SCAN+U can choose the wrong magnetic order, or give one to a crystal that really has none."], "caution": "Some of these results are doubtful; see the notes after them.", "values": {"surface_energy_J_per_m2": null, "ionisation_energy_eV": null, "electron_affinity_eV": null}, "structure": {"cell": {"a": 5.228, "b": 5.379, "c": 9.242, "beta": 123.56}, "sites": [["Mn", "4e", 0.2328, 0.0488, 0.7454], ["V", "2a", 0, 0, 0], ["Sb", "2d", 0.5, 0, 0.5], ["O", "4e", 0.1294, 0.1905, 0.4413], ["O", "4e", 0.2426, 0.6954, 0.4304], ["O", "4e", 0.3784, 0.06, 0.2567]], "relaxed_in": "r²SCAN+U (U = 1.7 eV on Mn and 1 eV on V)", "starting_structure": "a calculated one from the Open Quantum Materials Database", "slab": {"atoms": 120, "thickness_A": 16.1, "surface_cell": {"a": 9.24, "b": 9.38, "gamma": 68.3}}}, "ground_state": {"method": "r²SCAN+U", "program": "dft", "energy_above_hull_meV_per_atom": 35, "magnetic_order": "antiferromagnetic"}, "notes_on_the_results": {"notes": ["The slab, or the cell that it's set against, may not have kept the crystal's state of spins and orbitals. So its figures are unreliable, and none is given as a value.", "The cut breaks 14.9 Mn–O (2.15 to 2.50 Å) and 9.9 Sb–O (1.98 to 1.99 Å) bonds per nm², besides 5.0 Mn–O (2.66 Å) contacts, for the two new faces together."], "on_the_method": {"known_error": "None applies, since it gives no value."}}, "run_times": {"this_property": ["The learned potential PET-OMat, first guess at the structure, which DFT may not use (40 atoms): 11 s on 4 vCPUs (AMD EPYC).", "The learned potential PET-OMat, screening and relaxations of candidate slabs, 4 runs: from 3.0 min (at most 96 atoms, 1 face) to 14 min (at most 200 atoms, 10 faces) on 16 vCPUs (AMD EPYC), summing to 25 min.", "r²SCAN+U relaxation in a fixed cell, 8 runs (spin-polarised): from 67 s (40 atoms, 24 k-points, 5 steps) to 8.7 min (120 atoms, 4 k-points, cell with vacuum, 11 steps) on 16 vCPUs (AMD EPYC), summing to 34 min.", "r²SCAN+U single point, 9 runs (spin-polarised): from 20 s (40 atoms, 24 k-points) to 3.6 min (120 atoms, 8 k-points, cell with vacuum) on 16 vCPUs (AMD EPYC), summing to 15 min.", "r²SCAN+U single point with band energies, 3 runs (spin-polarised): from 16 s (40 atoms, 16 k-points, bands at 1 k-point) to 9.3 min (120 atoms, 8 k-points, bands at 22 k-points, cell with vacuum) on 16 vCPUs (AMD EPYC), summing to 16 min.", "HSE06 single point with band energies (40 atoms, 16 k-points, bands at 1 k-point, spin-polarised): 76 s on 32 vCPUs (AMD EPYC).", "HSE06 single point (80 atoms, 3 k-points, spin-polarised, cell with vacuum): 2.3 h on 32 vCPUs (AMD EPYC).", "Together these used 99 vCPU-hours.", "These runs were for 3 cuts of its faces together."]}}